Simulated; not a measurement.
{"material": "amorphous Al₀.₅Si₀.₅O₁.₀₇N₀.₄₆ on GaN", "family": "amorphous insulators on GaN and silicon carbide", "design": {"channel": "GaN", "host": "Al", "guest": "Si", "share": 0.5, "nitrogen": 0.3}, "what": "one cell of amorphous Al₀.₅Si₀.₅O₁.₀₇N₀.₄₆", "formula": "Al25N23O53Si25", "method": "Quenched from the melt with the learned potential PET-MAD, which also gave the vibrations, and relaxed with its cell in r²SCAN (our DFT code). The gap with vibrations is from one snapshot, so its difference from the gap at rest is noisy. A gap is at Γ. It passes over one filled level for every 20 anions, and up to as many empty ones that are spread over fewer than ten atoms. The optical permittivity is from r²SCAN in VASP.", "check_against_measurements": {"summary": "Barriers for holes were compared with 18 photoemission values from three groups, mostly of simple oxides on GaN. A change of insulator within one group's values was 0.63 eV off, against 1.03 eV for predicting no change, but among the metal oxides alone it was hardly better than predicting no change. Barriers for electrons failed the same check (1.6 eV off, no better than no change), and oxynitrides, the interface's own dipole and the other properties are unchecked.", "properties": {"barrier for holes": {"bar": "missed, with an error in a change of 0.63 eV, where 0.5 was allowed and predicting no change gives 1.03", "least_change_taken_as_resolved": "0.65 eV"}}, "failed": {"barrier for electrons": "an error in a change of 1.63 eV, against a bar of 0.50 and 1.60 for predicting no change"}}, "known_limit": "Against 12 measured cases on GaN and SiC, ten of this method's conduction edges were within about 0.8 eV, as often high as low. MgO's was about 3 eV too low, and that of an oxide of Al and Ti 1.5 eV too high. So a change in the barrier for electrons between insulators was no better than predicting none.", "caveats": ["By our own rule, a cell is partly crystallised if its cations' strongest Bragg peak is over half a perfect crystal's. Glassy ones have 0.15 to 0.4 of it, and some lie between.", "The hybrid's gaps of these glasses can miss those of real films by about 2 eV either way. Silica's is 9.9 eV against a measured 8.9 (Afanas'ev and Stesmans, 2000), and MgO's barriers on GaN are 2.3 eV for holes and 0.1 for electrons, against a measured 1.2 and 2.8 (Supardan and colleagues, 2019)."], "quench_ps": 13.8, "partly_crystallised": false, "density_g_cm3": 2.598, "optical_permittivity_zz": 2.776, "gap_ev": {"r2scan": 4.121, "hse06": 5.069, "dielectric_dependent_pbe0": 6.809, "dielectric_dependent_pbe0_with_vibrations": 6.373}, "cations": {"Al": {"anions_around": 4.16, "median_bond_angstrom": 1.822}, "Si": {"anions_around": 3.96, "median_bond_angstrom": 1.674}}, "largest_force_left_ev_angstrom": 0.042, "structure_from_learned_potential": {"lattice_angstrom": [[11.793, 0.0, 0.0], [0.0, 11.793, 0.0], [0.0, 0.0, 11.793]], "sites_fractional": [["Si", 0.7127, 0.8195, 0.0649], ["N", 0.0653, 0.6812, 0.0565], ["O", 0.8923, 0.0975, 0.1168], ["O", 0.6578, 0.7246, 0.6589], ["O", 0.4215, 0.4397, 0.768], ["Al", 0.1312, 0.9465, 0.1675], ["O", 0.0046, 0.8386, 0.4302], ["Si", 0.2276, 0.6495, 0.5839], ["O", 0.6479, 0.5472, 0.9378], ["Al", 0.5102, 0.4124, 0.6575], ["Si", 0.5094, 0.8181, 0.4151], ["N", 0.3186, 0.652, 0.7052], ["O", 0.3784, 0.9164, 0.0821], ["Al", 0.4069, 0.3944, 0.4076], ["O", 0.6353, 0.0994, 0.8425], ["Al", 0.9322, 0.3197, 0.8362], ["Al", 0.2818, 0.9194, 0.978], ["N", 0.2584, 0.8086, 0.8748], ["Al", 0.4327, 0.5995, 0.4524], ["Al", 0.4414, 0.9504, 0.2049], ["Al", 0.3962, 0.2877, 0.0293], ["Al", 0.2049, 0.3549, 0.1449], ["N", 0.8343, 0.7462, 0.028], ["Si", 0.9952, 0.7294, 0.5139], ["Si", 0.5266, 0.1783, 0.8009], ["O", 0.0306, 0.3173, 0.1485], ["O", 0.1364, 0.4828, 0.1049], ["Al", 0.3455, 0.0052, 0.4448], ["Si", 0.1596, 0.6129, 0.1455], ["O", 0.9963, 0.7946, 0.8467], ["Al", 0.1859, 0.1457, 0.002], ["O", 0.111, 0.6289, 0.2777], ["O", 0.602, 0.7556, 0.0114], ["O", 0.9023, 0.7664, 0.6187], ["N", 0.0453, 0.9731, 0.6869], ["O", 0.205, 0.3184, 0.7655], ["O", 0.4377, 0.0733, 0.7634], ["Si", 0.125, 0.254, 0.6761], ["Al", 0.0288, 0.8207, 0.7029], ["O", 0.7912, 0.0185, 0.2959], ["Si", 0.5483, 0.6304, 0.9808], ["N", 0.1983, 0.2485, 0.2626], ["O", 0.2638, 0.0573, 0.9109], ["Si", 0.9096, 0.075, 0.2538], ["Si", 0.3694, 0.7495, 0.8055], ["N", 0.2969, 0.6408, 0.1807], ["O", 0.3597, 0.4133, 0.128], ["N", 0.6668, 0.1549, 0.5042], ["N", 0.4388, 0.6452, 0.8841], ["O", 0.4456, 0.5139, 0.3131], ["O", 0.576, 0.0048, 0.208], ["N", 0.2969, 0.6732, 0.4556], ["Al", 0.7829, 0.5246, 0.8897], ["Si", 0.7699, 0.4253, 0.6631], ["O", 0.6019, 0.9456, 0.6407], ["O", 0.5439, 0.6918, 0.4432], ["O", 0.2852, 0.9541, 0.6742], ["O", 0.2664, 0.4091, 0.3952], ["O", 0.8932, 0.278, 0.9767], ["N", 0.0158, 0.4267, 0.3746], ["Si", 0.7288, 0.0049, 0.8865], ["N", 0.5321, 0.2558, 0.6747], ["Si", 0.4016, 0.539, 0.1801], ["Al", 0.9085, 0.4675, 0.4917], ["Si", 0.9246, 0.6453, 0.0791], ["O", 0.1978, 0.1336, 0.6669], ["Si", 0.1909, 0.3808, 0.8881], ["O", 0.1022, 0.3046, 0.5557], ["N", 0.8224, 0.3413, 0.5528], ["Al", 0.2847, 0.735, 0.3127], ["O", 0.1885, 0.8564, 0.2845], ["O", 0.4505, 0.4742, 0.5313], ["N", 0.6241, 0.9032, 0.4015], ["O", 0.1375, 0.8984, 0.0309], ["N", 0.1121, 0.7385, 0.6019], ["N", 0.8175, 0.4046, 0.7947], ["O", 0.8215, 0.6471, 0.8076], ["Si", 0.1631, 0.9968, 0.612], ["O", 0.0053, 0.2219, 0.7443], ["Al", 0.4442, 0.9579, 0.6455], ["Al", 0.1153, 0.7778, 0.943], ["Al", 0.2926, 0.0714, 0.7707], ["Si", 0.9956, 0.5667, 0.3188], ["O", 0.7107, 0.8288, 0.2013], ["N", 0.4582, 0.0743, 0.5297], ["O", 0.3503, 0.0463, 0.2982], ["Al", 0.793, 0.6697, 0.6618], ["Si", 0.6259, 0.8373, 0.7249], ["O", 0.7131, 0.9514, 0.015], ["Al", 0.9387, 0.0769, 0.7363], ["O", 0.2493, 0.5036, 0.8833], ["O", 0.933, 0.1896, 0.3267], ["Al", 0.9826, 0.4006, 0.0405], ["O", 0.2108, 0.0708, 0.1314], ["O", 0.9129, 0.587, 0.2071], ["O", 0.0513, 0.1299, 0.9596], ["Al", 0.1513, 0.4239, 0.4767], ["Si", 0.6783, 0.9425, 0.2737], ["O", 0.4761, 0.8376, 0.7546], ["Al", 0.0425, 0.2849, 0.293], ["O", 0.4757, 0.2453, 0.9104], ["N", 0.7332, 0.8765, 0.813], ["Si", 0.9198, 0.1383, 0.9901], ["O", 0.8919, 0.5216, 0.0063], ["O", 0.4171, 0.8757, 0.5071], ["Si", 0.5291, 0.2008, 0.5385], ["O", 0.1668, 0.5243, 0.5818], ["Si", 0.0961, 0.9237, 0.3759], ["O", 0.423, 0.8264, 0.3004], ["O", 0.4848, 0.277, 0.435], ["O", 0.5063, 0.576, 0.1014], ["Al", 0.8459, 0.7775, 0.8759], ["N", 0.9443, 0.618, 0.4412], ["N", 0.0267, 0.9914, 0.2692], ["Si", 0.3572, 0.5498, 0.806], ["Al", 0.614, 0.0111, 0.506], ["O", 0.8372, 0.5384, 0.6084], ["O", 0.857, 0.1121, 0.6167], ["O", 0.0518, 0.3951, 0.9009], ["Si", 0.7888, 0.2042, 0.548], ["O", 0.3928, 0.1893, 0.1396], ["N", 0.2379, 0.2924, 0.9943], ["N", 0.8591, 0.0702, 0.8755], ["N", 0.1862, 0.9894, 0.4716], ["O", 0.6435, 0.4704, 0.6621], ["Si", 0.2898, 0.1504, 0.2216]]}, "structure_after_r2scan": {"lattice_angstrom": [[11.58, 0.074, -0.124], [0.074, 12.054, 0.129], [-0.124, 0.129, 11.667]], "sites_fractional": [["Si", 0.7167, 0.8175, 0.0687], ["N", 0.0698, 0.6769, 0.0522], ["O", 0.8813, 0.1069, 0.1183], ["O", 0.6547, 0.7294, 0.6596], ["O", 0.4265, 0.4423, 0.7775], ["Al", 0.1325, 0.9495, 0.1637], ["O", 0.0001, 0.8362, 0.422], ["Si", 0.229, 0.6506, 0.5822], ["O", 0.6534, 0.5527, 0.9381], ["Al", 0.5025, 0.4069, 0.6605], ["Si", 0.512, 0.8161, 0.4205], ["N", 0.3209, 0.6531, 0.7067], ["O", 0.3777, 0.9144, 0.081], ["Al", 0.3972, 0.3988, 0.4061], ["O", 0.6358, 0.0966, 0.8464], ["Al", 0.9325, 0.321, 0.8333], ["Al", 0.2797, 0.9204, 0.9739], ["N", 0.2584, 0.811, 0.8724], ["Al", 0.4375, 0.598, 0.4558], ["Al", 0.4419, 0.945, 0.2056], ["Al", 0.4023, 0.2861, 0.0356], ["Al", 0.2093, 0.3537, 0.1546], ["N", 0.8367, 0.7447, 0.0268], ["Si", 0.9932, 0.7289, 0.5086], ["Si", 0.5253, 0.1758, 0.8042], ["O", 0.031, 0.3195, 0.1522], ["O", 0.1401, 0.4796, 0.1073], ["Al", 0.3433, 0.9998, 0.4461], ["Si", 0.1636, 0.6073, 0.1444], ["O", 0.9971, 0.794, 0.8425], ["Al", 0.1899, 0.1491, 0.0024], ["O", 0.1143, 0.6241, 0.2766], ["O", 0.6024, 0.7543, 0.0189], ["O", 0.8989, 0.7659, 0.6118], ["N", 0.0407, 0.9725, 0.6836], ["O", 0.2106, 0.3119, 0.7684], ["O", 0.4379, 0.0719, 0.7662], ["Si", 0.1259, 0.2549, 0.6758], ["Al", 0.0273, 0.8214, 0.6974], ["O", 0.7919, 0.0189, 0.3016], ["Si", 0.5532, 0.6311, 0.9862], ["N", 0.2011, 0.2421, 0.2695], ["O", 0.2599, 0.0584, 0.9094], ["Si", 0.9078, 0.0781, 0.2549], ["Si", 0.3697, 0.749, 0.8071], ["N", 0.3024, 0.6378, 0.1794], ["O", 0.3677, 0.4113, 0.1346], ["N", 0.6595, 0.1587, 0.5012], ["N", 0.439, 0.6456, 0.8899], ["O", 0.4524, 0.5139, 0.3184], ["O", 0.5776, 0.9988, 0.206], ["N", 0.3004, 0.6739, 0.4551], ["Al", 0.7864, 0.5264, 0.8845], ["Si", 0.7646, 0.4283, 0.6569], ["O", 0.6031, 0.9485, 0.6425], ["O", 0.5481, 0.6908, 0.4486], ["O", 0.2837, 0.9573, 0.6747], ["O", 0.2552, 0.4212, 0.3776], ["O", 0.8907, 0.2803, 0.9739], ["N", 0.0099, 0.4272, 0.3736], ["Si", 0.7319, 0.0019, 0.8882], ["N", 0.5243, 0.2532, 0.6759], ["Si", 0.4079, 0.5366, 0.1823], ["Al", 0.9012, 0.4709, 0.4866], ["Si", 0.9276, 0.6423, 0.0754], ["O", 0.1933, 0.1338, 0.6616], ["Si", 0.1953, 0.3793, 0.8883], ["O", 0.107, 0.312, 0.5553], ["N", 0.8169, 0.3453, 0.548], ["Al", 0.2865, 0.733, 0.3094], ["O", 0.1876, 0.8544, 0.2822], ["O", 0.4373, 0.4711, 0.5342], ["N", 0.6257, 0.9028, 0.4066], ["O", 0.1352, 0.8978, 0.0286], ["N", 0.1121, 0.7388, 0.599], ["N", 0.8185, 0.4101, 0.7894], ["O", 0.8238, 0.648, 0.8034], ["Si", 0.1586, 0.9983, 0.6094], ["O", 0.0054, 0.2236, 0.7435], ["Al", 0.4441, 0.9596, 0.6489], ["Al", 0.1171, 0.7782, 0.9427], ["Al", 0.2909, 0.0726, 0.7689], ["Si", 0.9961, 0.5658, 0.317], ["O", 0.7199, 0.8285, 0.2069], ["N", 0.4535, 0.0734, 0.5303], ["O", 0.3526, 0.0384, 0.2988], ["Al", 0.7909, 0.671, 0.6561], ["Si", 0.6265, 0.8394, 0.7259], ["O", 0.7162, 0.9466, 0.0169], ["Al", 0.9381, 0.0783, 0.7365], ["O", 0.2488, 0.5014, 0.8814], ["O", 0.9332, 0.1877, 0.3307], ["Al", 0.986, 0.4008, 0.0392], ["O", 0.214, 0.0714, 0.1316], ["O", 0.911, 0.5877, 0.2044], ["O", 0.0508, 0.1349, 0.9666], ["Al", 0.1488, 0.4311, 0.4742], ["Si", 0.6822, 0.9392, 0.277], ["O", 0.4771, 0.8382, 0.758], ["Al", 0.0422, 0.2832, 0.2977], ["O", 0.4773, 0.2415, 0.9147], ["N", 0.7365, 0.8774, 0.8138], ["Si", 0.9163, 0.1433, 0.9909], ["O", 0.8962, 0.5218, 0.003], ["O", 0.4197, 0.8752, 0.5108], ["Si", 0.5191, 0.1998, 0.5386], ["O", 0.1711, 0.5267, 0.58], ["Si", 0.0934, 0.9205, 0.3715], ["O", 0.4257, 0.8225, 0.3013], ["O", 0.4663, 0.2772, 0.4367], ["O", 0.5164, 0.5709, 0.1066], ["Al", 0.8472, 0.7747, 0.8732], ["N", 0.9465, 0.6174, 0.4392], ["N", 0.026, 0.9933, 0.2635], ["Si", 0.3601, 0.5515, 0.8097], ["Al", 0.6117, 0.0146, 0.5048], ["O", 0.8263, 0.5416, 0.5993], ["O", 0.8569, 0.12, 0.6142], ["O", 0.0538, 0.393, 0.8988], ["Si", 0.7839, 0.2102, 0.5435], ["O", 0.3977, 0.1889, 0.1473], ["N", 0.2421, 0.2934, 0.9995], ["N", 0.8606, 0.0706, 0.8766], ["N", 0.1824, 0.9861, 0.4691], ["O", 0.6346, 0.4679, 0.6557], ["Si", 0.2926, 0.1467, 0.2257]]}, "run_times": ["r²SCAN and HSE06 on the channel's crystal in our DFT code (4 atoms): 11 s on 16 vCPUs (Intel Xeon).", "melt, quench and vibrations of the glass with PET-MAD, 6 runs (126 atoms): 1,967 to 2,327 s each on 4 vCPUs (Intel Xeon).", "r²SCAN relaxation of the glass in our DFT code, 6 runs (126 atoms): 115 to 253 s each on 16 vCPUs (AMD EPYC, Intel Xeon).", "levels of the glass in our DFT code, once with HSE06 and twice with dielectric-dependent PBE0, 6 runs (126 atoms): 173 to 290 s each on 16 vCPUs (AMD EPYC, Intel Xeon).", "melt and quench of the insulator on the channel with PET-MAD, 10 runs (307 atoms): 826 to 2,222 s each on 16 vCPUs (AMD EPYC, Intel Xeon).", "r²SCAN relaxation of the stack in our DFT code, 10 runs (397 atoms): 378 to 1,148 s each on 16 vCPUs (Intel Xeon)."]}